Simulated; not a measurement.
{"formula": "C13H10IN3O7", "space_group": "P-1", "property": "Bader charges", "method": {"name": "r²SCAN+rVV10, with Bader's analysis of the density", "program": "our DFT code", "known_error": "In our tests on over 100 crystals, our DFT code's and VASP's mean charges of an element differed by 0.01 e in the median, and by about 0.3 e at most, in perchlorates, where our DFT code's match a calculation with all the electrons."}, "notes": ["Sites are numbered by element in the order of the structure's list, and are given only where an element's atoms differ by 0.05 e or more.", "A Bader charge is not an oxidation state: in a salt it's usually smaller, and in an alloy it also counts how the atoms share the space.", "Our own script averages the atoms' charges, and gives any maximum of the density on a bond between two like atoms of a non-metal or metalloid to those atoms.", "The values leave out spin–orbit coupling."], "caution": "The crystal's structure or ground state is in some doubt; see the notes after the results.", "values": {"mean_charges_e": {"C": 0.24, "H": 0.29, "O": -0.81, "N": -0.16, "I": 0.17}, "charges_of_unlike_sites_e": {"C1": 0.06, "C2": 0.27, "C3": -0.01, "C4": 0.02, "C5": 0.01, "C6": -0.26, "C7": 0.03, "C8": 0.29, "C9": 0.01, "C10": 0.24, "C11": 0.0, "C12": 0.73, "C13": 1.74, "H1": 0.14, "H2": 0.11, "H3": 0.17, "H4": 0.09, "H5": 0.08, "H6": 0.11, "H7": 0.54, "H8": 0.53, "H9": 0.65, "H10": 0.48, "O1": -0.5, "O2": -1.27, "O3": -0.48, "O4": -0.48, "O5": -0.52, "O6": -1.2, "O7": -1.26, "N1": 0.35, "N2": 0.35, "N3": -1.19}, "mean_basin_volumes_Å3": {"C": 9.7, "H": 4.6, "O": 15.9, "N": 8.9, "I": 47.0}}, "structure": {"cell": {"a": 7.263, "b": 9.327, "c": 11.545, "alpha": 80.52, "beta": 73.31, "gamma": 79.85}, "sites": [["C", "2i", 0.0173, 0.238, 0.1047], ["C", "2i", 0.0427, 0.8876, 0.8224], ["C", "2i", 0.053, 0.4831, 0.3127], ["C", "2i", 0.0532, 0.9732, 0.1534], ["C", "2i", 0.0819, 0.2091, 0.4506], ["C", "2i", 0.0919, 0.6963, 0.5291], ["C", "2i", 0.1079, 0.5597, 0.5977], ["C", "2i", 0.1688, 0.2226, 0.0014], ["C", "2i", 0.2067, 0.9582, 0.0509], ["C", "2i", 0.2269, 0.3889, 0.2933], ["C", "2i", 0.2431, 0.2521, 0.361], ["C", "2i", 0.2656, 0.0837, 0.9694], ["C", "2i", 0.3116, 0.8091, 0.0244], ["H", "2i", 0.0068, 0.8766, 0.2133], ["H", "2i", 0.0437, 0.5891, 0.2584], ["H", "2i", 0.0563, 0.6546, 0.8741], ["H", "2i", 0.0954, 0.1033, 0.5047], ["H", "2i", 0.2438, 0.4865, 0.5825], ["H", "2i", 0.3796, 0.1797, 0.3466], ["H", "2i", 0.3553, 0.532, 0.1463], ["H", "2i", 0.4612, 0.3529, 0.1428], ["H", "2i", 0.4546, 0.9571, 0.8756], ["H", "2i", 0.4991, 0.4566, 0.2359], ["O", "2i", 0.2236, 0.461, 0.9817], ["O", "2i", 0.2605, 0.7009, 0.0967], ["O", "2i", 0.2636, 0.9818, 0.6532], ["O", "2i", 0.2888, 0.3575, 0.8171], ["O", "2i", 0.3035, 0.7475, 0.7096], ["O", "2i", 0.4096, 0.0704, 0.8712], ["O", "2i", 0.4508, 0.805, 0.9258], ["N", "2i", 0.2141, 0.8716, 0.7211], ["N", "2i", 0.2313, 0.3554, 0.9281], ["N", "2i", 0.3956, 0.4355, 0.199], ["I", "2i", 0.3333, 0.7604, 0.3919]], "relaxed_in": "r²SCAN+rVV10", "starting_structure": "a measured one from the Crystallography Open Database"}, "ground_state": {"method": "r²SCAN+rVV10", "program": "our DFT code", "energy_above_hull_meV_per_atom": 399, "magnetic_order": "none"}, "notes_on_the_results": {"notes": ["The basins leave out 2% of the cell, where the density is under 0.001 electrons per bohr³.", "The remaining notes are on the crystal's structure and ground state.", "In our tests on crystals of molecules, so narrow a gap in r²SCAN+rVV10 was typically 25 to 40% narrower than HSE06's, which may itself be too narrow."]}, "run_times": {"this_property": ["Our DFT code, r²SCAN+rVV10 single point with Bader charges (68 atoms, 60 k-points): 74 s on 16 vCPUs (Intel Xeon)."]}}